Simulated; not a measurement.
{"material": "TiIr₃ on Si(110)", "family": "metallic compounds on silicon and germanium", "design": {"semiconductor": "Si", "face": "(110)", "contact": "TiIr3"}, "name": "TiIr₃ on Si(110)", "semiconductor": "Si", "semiconductor_face": "(110)", "contact": "TiIr3", "contact_structure": "relaxed from COD 1523588", "contact_space_group": "Pm-3m", "spin": "none, so any magnetic order is left out", "terminating_element": null, "segregated_element": null, "method": "Periodic cells of alternating semiconductor and contact, each with two interfaces and its own orientation of the contact, which takes the strain. The learned potential PET-MAD chose each cell's endings and arrangement. Our DFT code then relaxed all but the semiconductor's middle in r²SCAN (PAW, 480 eV). A barrier joins r²SCAN's Fermi level to the bulk's HSE06 band edges through the electrostatic potential in that middle, with spin–orbit coupling in the valence edge. It and the interface energy are means of the cell's two interfaces. The interface energy is against the bulk semiconductor and the strained contact, whose strain energy is the learned potential's, at the chemical potentials given, which are in the middle of any range that is left free, and against the pure element for any added atoms. That with no reservoir has each cell at the potentials that favour it least, of those that the two crystals allow. A relaxation has settled once its forces are under 0.12 eV/Å and the next step promises under 0.03 eV, or once they are under 0.35 eV/Å and two steps have gained under 0.03 eV.", "check_against_measurements": {"summary": "This method failed its comparison with measurements on such contacts. Against published barriers of 12 compound contacts on Si and Ge, half of them sputtered nitrides and most with one reading, it was 0.30 eV off (root mean square). The difference between two contacts was 0.36 eV off, which is worse than the 0.26 eV of predicting none, and had the right sign in only 7 of 18 pairs that differ by 0.2 eV or more. Three of the nitrides, including the worst miss, had an amorphous layer at the interface, which the calculation lacks, but it fails without them too. SiGe and interface energies are unchecked. So these values are this method's, and aren't known to be a real contact's.", "properties": {}}, "notes": ["every interface is clean and at 0 K; the search lets the outer 3 to 4 Å of each crystal mix, which for a reactive metal can take up most or all of the contact, as that may be only 11 Å thick", "the search is short and can miss the lowest arrangement, and the barriers have no image lowering or band bending", "the k-mesh is shifted to leave out the zone's centre, so states at a band's very edge aren't sampled; a negative barrier means that the Fermi level lies in the band, and its size is rough", "VASP supplied the band edges' small steps from the k-mesh to the true extrema, and the spin–orbit shift"], "caution": "Some of these results are doubtful; see the notes after them.", "electron_barrier_eV": 0.65, "hole_barrier_eV": 0.47, "hse06_band_gap_eV": 1.12, "interface_energy_J_per_m2": 0.08, "interface_energy_with_no_reservoir_J_per_m2": 0.62, "values_are": "means over the cells", "cells_without_a_result": 0, "barrier_standard_error_eV": 0.11, "barrier_standard_error_is": "from the difference between a cell's two interfaces", "chemical_potentials_against_the_elements_eV": {"Si": 0.0, "Ti": -1.57, "Ir": -0.52}, "cells": [{"contact_face": "(110)", "contact_strains_percent": [-0.1, -0.1], "area_angstrom2": 62.8, "formula": "Ir52Si78Ti15", "electron_barrier_eV": 0.71, "hole_barrier_eV": 0.41, "interface_energy_J_per_m2": 0.06, "rough_electron_barriers_at_the_semiconductors_upper_and_lower_faces_from_the_field_in_its_middle_eV": [0.53, 0.89], "k_mesh": [4, 4, 1], "largest_force_eV_per_angstrom": 0.086, "relaxation_settled": true, "thickest_mixed_layer_angstrom": 1.8, "contact_atoms": 67, "contact_atoms_over_3.6_angstrom_from_the_semiconductors": 37, "structure_from_the_learned_potential": {"lattice_angstrom": [[3.846, 5.44, 0.0], [-7.693, 5.44, 0.0], [1.349, -5.202, 38.991]], "species": ["Ir", "Ir", "Ir", "Ir", "Ir", "Ir", "Ti", "Ti", "Ti", "Ir", "Ir", "Ir", "Ir", "Ir", "Ir", "Ir", "Ir", "Ir", "Si", "Si", "Si", "Si", "Si", "Si", "Si", "Ir", "Si", "Ir", "Si", "Si", "Si", "Si", "Si", "Si", "Si", "Si", "Si", "Si", "Si", "Si", "Si", "Si", "Si", "Si", "Si", "Si", "Si", "Si", "Si", "Si", "Si", "Si", "Si", "Si", "Si", "Si", "Si", "Si", "Si", "Si", "Si", "Si", "Si", "Si", "Si", "Si", "Si", "Si", "Si", "Si", "Si", "Si", "Si", "Si", "Si", "Si", "Si", "Si", "Si", "Si", "Si", "Si", "Si", "Si", "Si", "Si", "Si", "Si", "Si", "Si", "Si", "Si", "Si", "Ir", "Si", "Ir", "Si", "Ir", "Ir", "Ir", "Si", "Si", "Si", "Ir", "Ir", "Ir", "Ti", "Ti", "Ti", "Ir", "Ir", "Ir", "Ir", "Ir", "Ir", "Ti", "Ti", "Ti", "Ir", "Ir", "Ir", "Ir", "Ir", "Ir", "Ir", "Ir", "Ir", "Ti", "Ti", "Ti", "Ir", "Ir", "Ir", "Ir", "Ir", "Ir", "Ir", "Ir", "Ir", "Ti", "Ti", "Ti", "Ir", "Ir", "Ir"], "cartesian_positions_angstrom": [[-3.526, 4.691, -14.983], [1.61, 6.498, -14.969], [-0.934, 5.594, -14.974], [0.338, 2.014, -14.919], [-2.217, 9.238, -14.965], [-4.814, 8.352, -14.918], [-2.917, 6.952, -13.808], [-1.602, 3.328, -13.797], [3.56, 5.19, -13.774], [-0.296, 7.838, -13.692], [-5.452, 6.08, -13.591], [0.975, 4.278, -13.606], [-3.545, 4.639, -12.246], [-2.256, 9.195, -12.252], [0.324, 1.974, -12.042], [-4.817, 8.39, -11.959], [-1.048, 5.608, -12.208], [1.635, 6.464, -11.796], [-0.293, 7.841, -11.316], [-3.038, 6.986, -11.178], [3.74, 5.216, -11.116], [0.893, 4.214, -11.214], [-1.606, 3.349, -11.133], [-5.842, 7.175, -10.146], [-4.998, 4.959, -10.233], [-2.557, 5.1, -9.784], [1.714, 6.241, -9.274], [-3.019, 9.034, -9.624], [-0.216, 4.851, -9.212], [-0.074, 3.659, -7.319], [-2.04, 2.477, -7.574], [-1.316, 7.105, -9.326], [3.222, 4.582, -8.062], [-5.783, 8.055, -7.838], [-3.514, 4.277, -7.726], [-1.735, 8.574, -7.628], [-1.897, 6.951, -5.83], [-5.721, 6.769, -5.845], [-1.968, 1.228, -5.643], [-3.742, 5.514, -5.75], [-0.007, -0.032, -5.861], [-0.074, 5.401, -5.737], [-3.846, 4.08, -3.846], [-3.846, 9.519, -3.846], [0.0, 4.08, -3.846], [-1.923, 8.159, -3.846], [1.923, 2.72, -3.846], [-1.923, 2.72, -3.846], [-1.923, 6.8, -1.923], [-5.77, 6.8, -1.923], [-1.923, 1.36, -1.923], [-3.846, 5.44, -1.923], [0.0, 0.0, -1.923], [0.0, 5.44, -1.923], [-3.846, 4.08, 0.0], [-3.846, 9.519, 0.0], [0.0, 4.08, 0.0], [-1.923, 8.159, 0.0], [1.923, 2.72, 0.0], [-1.923, 2.72, 0.0], [-1.923, 6.8, 1.923], [-5.77, 6.8, 1.923], [-1.923, 1.36, 1.923], [-3.846, 5.44, 1.923], [0.0, 0.0, 1.923], [0.0, 5.44, 1.923], [-3.846, 4.08, 3.846], [-3.846, 9.519, 3.846], [0.0, 4.08, 3.846], [-1.923, 8.159, 3.846], [1.923, 2.72, 3.846], [-1.923, 2.72, 3.846], [-1.917, 6.77, 5.79], [-5.796, 6.795, 5.751], [-1.917, 1.39, 5.792], [-3.868, 5.445, 5.754], [-0.011, 0.002, 5.719], [0.018, 5.438, 5.845], [-3.845, 9.419, 7.532], [-3.893, 4.058, 7.646], [-1.91, 2.824, 7.687], [1.881, 2.727, 7.657], [-1.916, 8.101, 7.738], [0.02, 4.151, 7.868], [3.791, 5.39, 9.32], [-3.988, 5.466, 9.498], [-1.824, 1.411, 9.511], [-5.908, 6.791, 9.544], [-2.2, 6.932, 9.811], [0.369, 5.309, 10.018], [-4.298, 9.711, 11.319], [-3.033, 4.952, 11.561], [1.587, 2.417, 11.671], [-1.02, 6.134, 11.7], [-1.729, 1.559, 11.858], [-3.43, 7.513, 11.912], [-5.801, 4.189, 12.009], [1.262, 4.723, 12.318], [0.291, 0.522, 12.903], [-3.117, 3.144, 13.032], [-0.822, 4.054, 13.324], [-5.038, 6.64, 13.46], [-1.695, 7.734, 13.513], [-0.148, 6.204, 14.34], [-5.334, 4.487, 14.373], [1.017, 2.751, 14.383], [-4.148, 9.113, 14.436], [-2.803, 5.39, 14.58], [-1.505, 1.683, 14.612], [-7.264, 5.841, 15.759], [-3.441, 3.135, 15.803], [-4.71, 6.786, 15.829], [-2.164, 7.654, 15.841], [-0.885, 4.058, 15.852], [1.69, 4.913, 15.84], [-5.357, 4.489, 17.228], [1.049, 2.678, 17.187], [-0.242, 6.311, 17.207], [-2.816, 5.399, 17.173], [-4.053, 9.023, 17.135], [-1.509, 1.776, 17.187], [-3.439, 3.126, 18.551], [-4.718, 6.765, 18.565], [1.694, 4.94, 18.528], [-2.157, 7.656, 18.576], [-7.272, 5.855, 18.52], [-0.875, 4.042, 18.558], [-4.084, 9.029, 19.891], [-1.519, 1.774, 19.91], [-2.798, 5.395, 19.917], [-5.363, 4.492, 19.917], [1.044, 2.675, 19.907], [-0.231, 6.306, 19.921], [-2.15, 7.663, 21.299], [-7.292, 5.849, 21.268], [-0.874, 4.041, 21.278], [-4.718, 6.753, 21.293], [1.692, 4.945, 21.263], [-3.44, 3.134, 21.301], [1.037, 2.675, 22.585], [-0.239, 6.314, 22.683], [-5.37, 4.491, 22.612], [-4.09, 9.019, 22.625], [-1.522, 1.774, 22.628], [-2.789, 5.4, 22.647]]}, "structure_relaxed_in_r2scan": {"lattice_angstrom": [[3.846, 5.44, 0.0], [-7.693, 5.44, 0.0], [1.356, -5.208, 38.972]], "species": ["Ir", "Ir", "Ir", "Ir", "Ir", "Ir", "Ti", "Ti", "Ti", "Ir", "Ir", "Ir", "Ir", "Ir", "Ir", "Ir", "Ir", "Ir", "Si", "Si", "Si", "Si", "Si", "Si", "Si", "Ir", "Si", "Ir", "Si", "Si", "Si", "Si", "Si", "Si", "Si", "Si", "Si", "Si", "Si", "Si", "Si", "Si", "Si", "Si", "Si", "Si", "Si", "Si", "Si", "Si", "Si", "Si", "Si", "Si", "Si", "Si", "Si", "Si", "Si", "Si", "Si", "Si", "Si", "Si", "Si", "Si", "Si", "Si", "Si", "Si", "Si", "Si", "Si", "Si", "Si", "Si", "Si", "Si", "Si", "Si", "Si", "Si", "Si", "Si", "Si", "Si", "Si", "Si", "Si", "Si", "Si", "Si", "Si", "Ir", "Si", "Ir", "Si", "Ir", "Ir", "Ir", "Si", "Si", "Si", "Ir", "Ir", "Ir", "Ti", "Ti", "Ti", "Ir", "Ir", "Ir", "Ir", "Ir", "Ir", "Ti", "Ti", "Ti", "Ir", "Ir", "Ir", "Ir", "Ir", "Ir", "Ir", "Ir", "Ir", "Ti", "Ti", "Ti", "Ir", "Ir", "Ir", "Ir", "Ir", "Ir", "Ir", "Ir", "Ir", "Ti", "Ti", "Ti", "Ir", "Ir", "Ir"], "cartesian_positions_angstrom": [[-3.495, 4.69, -14.974], [1.628, 6.504, -14.964], [-0.929, 5.584, -14.954], [0.345, 1.994, -14.927], [-2.224, 9.234, -14.971], [-4.801, 8.336, -14.926], [-2.888, 6.952, -13.812], [-1.57, 3.321, -13.789], [3.58, 5.178, -13.779], [-0.281, 7.834, -13.704], [-5.428, 6.07, -13.624], [0.996, 4.267, -13.623], [-3.526, 4.635, -12.228], [-2.231, 9.158, -12.254], [0.358, 1.934, -12.041], [-4.827, 8.446, -11.911], [-1.007, 5.612, -12.181], [1.654, 6.484, -11.763], [-0.305, 7.838, -11.32], [-3.059, 6.992, -11.194], [3.724, 5.221, -11.096], [0.839, 4.215, -11.24], [-1.602, 3.353, -11.1], [-5.843, 7.168, -10.127], [-5.009, 4.96, -10.229], [-2.538, 5.141, -9.771], [1.713, 6.245, -9.26], [-3.018, 9.033, -9.631], [-0.217, 4.825, -9.189], [-0.078, 3.652, -7.286], [-2.05, 2.497, -7.576], [-1.268, 7.114, -9.301], [3.224, 4.574, -8.05], [-5.784, 8.057, -7.823], [-3.529, 4.295, -7.724], [-1.734, 8.583, -7.627], [-1.915, 6.956, -5.818], [-5.723, 6.764, -5.832], [-1.966, 1.24, -5.655], [-3.751, 5.509, -5.745], [-0.01, -0.033, -5.856], [-0.079, 5.414, -5.725], [-3.846, 4.08, -3.846], [-3.846, 9.519, -3.846], [0.0, 4.08, -3.846], [-1.923, 8.159, -3.846], [1.923, 2.72, -3.846], [-1.923, 2.72, -3.846], [-1.923, 6.8, -1.923], [-5.77, 6.8, -1.923], [-1.923, 1.36, -1.923], [-3.846, 5.44, -1.923], [0.0, 0.0, -1.923], [0.0, 5.44, -1.923], [-3.846, 4.08, 0.0], [-3.846, 9.519, 0.0], [0.0, 4.08, 0.0], [-1.923, 8.159, 0.0], [1.923, 2.72, 0.0], [-1.923, 2.72, 0.0], [-1.923, 6.8, 1.923], [-5.77, 6.8, 1.923], [-1.923, 1.36, 1.923], [-3.846, 5.44, 1.923], [0.0, 0.0, 1.923], [0.0, 5.44, 1.923], [-3.846, 4.08, 3.846], [-3.846, 9.519, 3.846], [0.0, 4.08, 3.846], [-1.923, 8.159, 3.846], [1.923, 2.72, 3.846], [-1.923, 2.72, 3.846], [-1.911, 6.782, 5.791], [-5.793, 6.797, 5.751], [-1.92, 1.402, 5.793], [-3.862, 5.453, 5.764], [-0.015, 0.01, 5.717], [0.02, 5.444, 5.841], [-3.85, 9.435, 7.534], [-3.891, 4.087, 7.667], [-1.912, 2.841, 7.678], [1.879, 2.724, 7.655], [-1.907, 8.121, 7.731], [0.021, 4.16, 7.86], [3.764, 5.408, 9.32], [-4.009, 5.527, 9.527], [-1.858, 1.429, 9.498], [-5.95, 6.825, 9.565], [-2.197, 6.971, 9.779], [0.38, 5.288, 10.005], [-4.357, 9.703, 11.287], [-3.005, 4.901, 11.544], [1.559, 2.423, 11.715], [-1.043, 6.121, 11.659], [-1.751, 1.548, 11.843], [-3.452, 7.523, 11.83], [-5.873, 4.183, 12.007], [1.229, 4.733, 12.299], [0.306, 0.499, 12.863], [-3.108, 3.143, 13.03], [-0.82, 4.035, 13.376], [-5.002, 6.649, 13.457], [-1.714, 7.709, 13.476], [-0.148, 6.203, 14.314], [-5.321, 4.475, 14.322], [1.024, 2.733, 14.329], [-4.133, 9.088, 14.471], [-2.802, 5.384, 14.578], [-1.499, 1.661, 14.59], [-7.262, 5.822, 15.712], [-3.429, 3.113, 15.775], [-4.7, 6.77, 15.81], [-2.142, 7.633, 15.806], [-0.875, 4.028, 15.835], [1.695, 4.908, 15.82], [-5.334, 4.479, 17.216], [1.066, 2.657, 17.192], [-0.222, 6.292, 17.207], [-2.791, 5.387, 17.157], [-4.046, 9.011, 17.131], [-1.493, 1.756, 17.173], [-3.424, 3.123, 18.533], [-4.703, 6.751, 18.555], [1.712, 4.921, 18.512], [-2.14, 7.645, 18.554], [-7.26, 5.836, 18.508], [-0.86, 4.021, 18.55], [-4.064, 9.016, 19.89], [-1.499, 1.754, 19.896], [-2.778, 5.376, 19.908], [-5.349, 4.478, 19.888], [1.063, 2.662, 19.884], [-0.215, 6.292, 19.895], [-2.135, 7.652, 21.272], [-7.269, 5.835, 21.258], [-0.854, 4.028, 21.263], [-4.7, 6.737, 21.273], [1.706, 4.928, 21.257], [-3.425, 3.123, 21.274], [1.061, 2.659, 22.559], [-0.21, 6.295, 22.653], [-5.346, 4.477, 22.579], [-4.069, 9.002, 22.615], [-1.506, 1.762, 22.617], [-2.768, 5.39, 22.637]]}}, {"contact_face": "(110)", "contact_strains_percent": [-0.1, -0.1], "area_angstrom2": 41.8, "formula": "Ir30Si49Ti8", "electron_barrier_eV": 0.59, "hole_barrier_eV": 0.53, "interface_energy_J_per_m2": 0.1, "rough_electron_barriers_at_the_semiconductors_upper_and_lower_faces_from_the_field_in_its_middle_eV": [0.72, 0.47], "depth_of_the_deepest_atom_whose_bonding_differs_from_the_bulks_angstrom": 4.0, "k_mesh": [4, 4, 1], "largest_force_eV_per_angstrom": 0.066, "relaxation_settled": true, "thickest_mixed_layer_angstrom": 3.3, "contact_atoms": 38, "contact_atoms_over_3.6_angstrom_from_the_semiconductors": 17, "structure_from_the_learned_potential": {"lattice_angstrom": [[3.846, 5.44, 0.0], [-3.846, 5.44, 0.0], [2.18, 2.406, 35.157]], "species": ["Ir", "Ir", "Ir", "Ir", "Ti", "Ti", "Ir", "Ir", "Si", "Si", "Ir", "Ir", "Si", "Si", "Si", "Si", "Si", "Si", "Si", "Si", "Si", "Si", "Si", "Si", "Si", "Si", "Si", "Si", "Si", "Si", "Si", "Si", "Si", "Si", "Si", "Si", "Si", "Si", "Si", "Si", "Si", "Si", "Si", "Si", "Si", "Si", "Si", "Si", "Si", "Si", "Si", "Si", "Ir", "Si", "Si", "Si", "Ir", "Si", "Si", "Ir", "Ir", "Si", "Si", "Ir", "Ir", "Ir", "Ir", "Ti", "Ir", "Ir", "Ti", "Ir", "Ir", "Ir", "Ir", "Ti", "Ti", "Ir", "Ir", "Ir", "Ir", "Ir", "Ir", "Ti", "Ti", "Ir", "Ir"], "cartesian_positions_angstrom": [[0.002, 2.946, -13.182], [0.003, 8.395, -13.197], [0.003, 5.697, -13.104], [0.002, 0.291, -13.146], [-1.97, 4.395, -11.975], [1.977, 4.394, -11.976], [1.92, 1.68, -11.572], [-1.913, 1.678, -11.568], [0.004, 3.014, -10.761], [0.003, 8.323, -10.78], [0.0, 5.382, -10.31], [-0.002, -0.215, -9.924], [1.814, 6.308, -9.302], [-1.817, 6.308, -9.309], [3.854, 4.095, -7.907], [0.014, 4.369, -8.016], [0.002, 1.963, -8.742], [-1.945, 2.663, -7.601], [1.956, 2.666, -7.603], [-1.943, 6.767, -5.714], [1.953, 6.767, -5.711], [-3.843, 5.369, -5.831], [0.004, 5.449, -5.834], [0.0, 9.519, -3.846], [0.0, 4.08, -3.846], [1.923, 2.72, -3.846], [-1.923, 2.72, -3.846], [-1.923, 6.8, -1.923], [1.923, 6.8, -1.923], [-3.846, 5.44, -1.923], [0.0, 5.44, -1.923], [0.0, 9.519, 0.0], [0.0, 4.08, 0.0], [-1.923, 8.159, 0.0], [-1.923, 2.72, 0.0], [-1.923, 6.8, 1.923], [1.923, 6.8, 1.923], [-3.846, 5.44, 1.923], [0.0, 5.44, 1.923], [0.0, 9.519, 3.846], [0.0, 4.08, 3.846], [-1.923, 8.159, 3.846], [-1.923, 2.72, 3.846], [-1.908, 6.761, 5.733], [1.906, 6.833, 5.766], [-3.848, 5.436, 5.788], [0.021, 5.417, 5.807], [2.008, 8.117, 7.748], [1.84, 2.65, 7.633], [0.013, 4.087, 7.772], [3.478, 4.303, 7.849], [2.335, 6.155, 8.903], [0.573, 8.45, 9.629], [-1.644, 6.834, 9.571], [0.179, 5.319, 9.845], [4.307, 5.344, 10.195], [2.25, 6.293, 11.26], [2.282, 8.688, 11.251], [2.194, 3.057, 11.233], [0.241, 9.613, 12.248], [0.332, 4.296, 12.006], [0.249, 6.592, 12.853], [0.28, 1.129, 12.84], [2.194, 8.07, 13.621], [2.148, 2.568, 13.538], [-1.643, 5.303, 13.824], [2.179, 5.288, 13.88], [0.263, 4.001, 15.174], [0.26, 6.757, 15.2], [0.267, 1.312, 15.197], [0.265, 9.439, 15.175], [2.182, 5.38, 16.526], [-1.652, 5.38, 16.504], [2.183, 2.654, 16.527], [2.19, 8.099, 16.518], [0.257, 1.309, 17.892], [0.264, 6.752, 17.895], [0.264, 4.027, 17.892], [0.263, 9.468, 17.889], [2.185, 2.679, 19.265], [2.185, 8.117, 19.262], [-1.662, 5.399, 19.237], [2.185, 5.397, 19.26], [0.266, 9.462, 20.569], [0.255, 4.022, 20.569], [0.26, 1.3, 20.631], [0.264, 6.74, 20.632]]}, "structure_relaxed_in_r2scan": {"lattice_angstrom": [[3.846, 5.44, 0.0], [-3.846, 5.44, 0.0], [2.185, 2.392, 35.109]], "species": ["Ir", "Ir", "Ir", "Ir", "Ti", "Ti", "Ir", "Ir", "Si", "Si", "Ir", "Ir", "Si", "Si", "Si", "Si", "Si", "Si", "Si", "Si", "Si", "Si", "Si", "Si", "Si", "Si", "Si", "Si", "Si", "Si", "Si", "Si", "Si", "Si", "Si", "Si", "Si", "Si", "Si", "Si", "Si", "Si", "Si", "Si", "Si", "Si", "Si", "Si", "Si", "Si", "Si", "Si", "Ir", "Si", "Si", "Si", "Ir", "Si", "Si", "Ir", "Ir", "Si", "Si", "Ir", "Ir", "Ir", "Ir", "Ti", "Ir", "Ir", "Ti", "Ir", "Ir", "Ir", "Ir", "Ti", "Ti", "Ir", "Ir", "Ir", "Ir", "Ir", "Ir", "Ti", "Ti", "Ir", "Ir"], "cartesian_positions_angstrom": [[0.001, 2.946, -13.126], [0.002, 8.361, -13.152], [0.003, 5.664, -13.055], [0.004, 0.255, -13.102], [-1.962, 4.363, -11.908], [1.966, 4.363, -11.909], [1.91, 1.647, -11.55], [-1.907, 1.646, -11.547], [0.002, 2.97, -10.679], [0.001, 8.296, -10.747], [0.002, 5.363, -10.193], [0.0, -0.23, -9.969], [1.82, 6.365, -9.317], [-1.818, 6.363, -9.32], [3.848, 4.089, -7.908], [0.002, 4.326, -7.932], [0.002, 1.881, -8.647], [-1.915, 2.733, -7.585], [1.917, 2.734, -7.584], [-1.947, 6.776, -5.719], [1.948, 6.777, -5.719], [-3.846, 5.371, -5.837], [0.001, 5.458, -5.81], [0.0, 9.519, -3.846], [0.0, 4.08, -3.846], [1.923, 2.72, -3.846], [-1.923, 2.72, -3.846], [-1.923, 6.8, -1.923], [1.923, 6.8, -1.923], [-3.846, 5.44, -1.923], [0.0, 5.44, -1.923], [0.0, 9.519, 0.0], [0.0, 4.08, 0.0], [-1.923, 8.159, 0.0], [-1.923, 2.72, 0.0], [-1.923, 6.8, 1.923], [1.923, 6.8, 1.923], [-3.846, 5.44, 1.923], [0.0, 5.44, 1.923], [0.0, 9.519, 3.846], [0.0, 4.08, 3.846], [-1.923, 8.159, 3.846], [-1.923, 2.72, 3.846], [-1.907, 6.772, 5.732], [1.901, 6.843, 5.762], [-3.848, 5.451, 5.78], [0.021, 5.42, 5.808], [1.988, 8.131, 7.72], [1.852, 2.665, 7.634], [-0.009, 4.081, 7.77], [3.454, 4.362, 7.85], [2.334, 6.203, 8.909], [0.564, 8.51, 9.59], [-1.616, 6.83, 9.569], [0.199, 5.3, 9.829], [4.293, 5.383, 10.173], [2.27, 6.329, 11.277], [2.258, 8.705, 11.262], [2.194, 3.063, 11.218], [0.236, 9.604, 12.238], [0.329, 4.31, 11.989], [0.25, 6.59, 12.867], [0.281, 1.107, 12.866], [2.185, 8.051, 13.634], [2.155, 2.551, 13.512], [-1.645, 5.28, 13.828], [2.183, 5.266, 13.883], [0.264, 3.975, 15.203], [0.267, 6.729, 15.21], [0.262, 1.292, 15.217], [0.262, 9.419, 15.194], [2.185, 5.334, 16.529], [-1.655, 5.343, 16.504], [2.187, 2.628, 16.535], [2.192, 8.074, 16.533], [0.257, 1.273, 17.92], [0.271, 6.716, 17.923], [0.267, 3.996, 17.899], [0.261, 9.434, 17.888], [2.187, 2.64, 19.266], [2.186, 8.087, 19.256], [-1.656, 5.364, 19.22], [2.186, 5.351, 19.257], [0.265, 9.421, 20.555], [0.263, 3.981, 20.561], [0.263, 1.265, 20.633], [0.265, 6.704, 20.636]]}}], "notes_on_the_results": {"notes": ["at hole barriers under 0.25 eV the Fermi level is inside r²SCAN's own valence band, whose holes may hold the barrier up", "in all of its cells the two crystals have mixed, so the interface isn't abrupt: the barrier there is that of the mixed layer found, and not of the contact's own crystal and face, and the interface energy includes the heat of that reaction, as far as this thin cell and short search let it go", "the search could add or remove atoms at the chemical potentials given, as if from a reservoir, and the interface energy includes what that gained; had the two crystals been their only source, with pure elements left over, the same cells would give 0.62 J/m², or less if those elements reacted in turn"]}, "run_times": ["structure search with the learned potential PET-MAD, 3 runs (87 to 145 atoms): 756 to 889 s each on 16 vCPUs (AMD EPYC).", "r²SCAN relaxation in our DFT code, 2 runs (87 to 145 atoms): 141 to 213 s each on 16 vCPUs (AMD EPYC, Intel Xeon).", "r²SCAN single point in our DFT code (145 atoms): 772 s on 16 vCPUs (AMD EPYC).", "r²SCAN single point in our DFT code (87 atoms): 44 s on 16 vCPUs (AMD EPYC)."]}